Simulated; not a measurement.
{"material": "amorphous Ga₀.₇Ti₀.₃O₁.₆₅ on InGaAs₂", "family": "amorphous insulators on silicon, germanium and other cubic channels", "design": {"channel": "InGaAs2", "host": "Ga", "guest": "Ti", "share": 0.3, "nitrogen": 0}, "what": "one periodic stack of amorphous Ga₀.₇Ti₀.₃O₁.₆₅ and InGaAs₂(001), with two interfaces", "formula": "Ga66In24Ti18As40O111", "method": "A stack is periodic, with two abrupt interfaces on InGaAs₂(001), and has no native oxide, interlayer, hydrogen or fixed charge. Both of the channel's faces end in Ga and In. The insulator has just enough extra anions to take the electrons of the faces' cut bonds. The channel is an unstrained, ordered cell of eight atoms, and not a random alloy. The insulator was melted and quenched between the faces by the learned potential PET-MAD, with every mass set to 25 u, under restraints that keep the channel whole, its back bonds free of anions, the anions apart and the film unpolarised. Then r²SCAN relaxed it for up to about eight steps at one k-point, with the channel's inner planes held, and lined up the two sides by the potentials at their atoms. The insulator's edges are medians over 6 cells of the glass alone, which PET-MAD quenched and r²SCAN relaxed. They are from PBE0 with 1/ε∞ of exact exchange, in one snapshot of PET-MAD's zero-point and 300 K vibrations. The channel's edges are HSE06's at r²SCAN's lattice, with the valence edge raised as spin–orbit coupling raises r²SCAN's. The code is our DFT code, but for the channel's lattice and spin–orbit shift and the glass's ε∞, which are VASP's.", "check_against_measurements": {"summary": "This method failed its check, against internal photoemission from one group on 12 channels and photoemission from seven groups on silicon. Between channels, a change in the insulator's conduction edge over the channel's valence edge was 0.68 eV off (root mean square), where 0.5 was allowed and predicting no change gives 0.70. A change of insulator was 0.69 eV off for electrons, against 0.64, and 0.87 for holes, against 0.92. Without silica, both were about twice as far off as predicting no change. Against internal photoemission, the conduction edges of insulators other than silica lay 0.5 eV too low on silicon, on average, and 0.5 eV too high on germanium. Barriers for holes were 0.7 eV too high on average, and Al₂O₃'s and HfO₂'s on silicon 0.9 to 2.3 eV too high. Nine of the alloy channels weren't compared, SiGe among them. The channel's gap, which the barrier for electrons subtracts, is unchecked, as are the density, the permittivity and the bonds.", "properties": {}}, "caveats": ["The potential feels no long-range field, and it sets where the ions near the interface end up, and so the interface's dipole. Melting eight pairs again in r²SCAN moved their mean barriers by up to 0.7 eV, and the standard errors leave that out.", "A stack has a gap if r²SCAN gives it over 0.3 eV at its one k-point. The others are averaged in, and the mean is unsound if they are the majority.", "By our own rule, a cell is partly crystallised if its cations' strongest Bragg peak is over half a perfect crystal's. Glassy ones have 0.15 to 0.4 of it, and some lie between.", "The hybrid's gaps of these glasses can miss those of real films by about 2 eV either way. Silica's is 9.9 eV against a measured 8.9 (Afanas'ev and Stesmans, 2000)."], "this_stack": {"electron_barrier_ev": 1.583, "hole_barrier_ev": 3.119, "r2scan_gap_at_one_k_point_ev": 1.064}, "mean_of_all_stacks": {"electron_barrier_ev": 1.625, "hole_barrier_ev": 3.078, "percent_with_a_gap": 100.0}, "partly_crystallised": false, "strongest_bragg_peak_of_the_cations": 0.178, "mean_atom_of_the_channel_faces": {"bonds_to_insulator_anions": 2.25, "bonds_to_insulator_cations": 0.125, "bonds_along_the_face": 0.0, "share_with_under_four_bonds": 0.0}, "largest_force_left_ev_angstrom": 0.119, "quench_ps": 14.1, "structure_from_learned_potential": {"lattice_angstrom": [[11.782, 0.0, 0.0], [0.0, 11.782, 0.0], [0.0, 0.0, 32.691]], "sites_fractional": [["Ga", 0.057, 0.0361, 0.4552], ["In", 0.263, 0.2618, 0.4451], ["Ga", 0.0101, 0.5102, 0.4373], ["In", 0.2594, 0.7334, 0.4549], ["Ga", 0.4916, 0.9632, 0.4577], ["In", 0.8088, 0.2967, 0.4511], ["Ga", 0.5001, 0.4301, 0.4575], ["In", 0.7684, 0.7619, 0.4635], ["As", 0.1244, 0.3776, 0.3987], ["As", 0.3972, 0.1171, 0.4095], ["As", 0.1283, 0.8777, 0.4108], ["As", 0.393, 0.6183, 0.4052], ["As", 0.6303, 0.3661, 0.4048], ["As", 0.9071, 0.132, 0.4106], ["As", 0.6307, 0.8754, 0.4107], ["As", 0.8758, 0.6384, 0.4053], ["Ga", 0.0043, 0.2509, 0.359], ["In", 0.2542, 0.0026, 0.362], ["Ga", 0.0034, 0.7596, 0.3625], ["In", 0.2592, 0.5117, 0.3582], ["Ga", 0.5053, 0.2446, 0.3614], ["In", 0.7578, 0.0076, 0.3639], ["Ga", 0.4992, 0.7499, 0.3627], ["In", 0.7481, 0.5053, 0.3598], ["As", 0.1151, 0.125, 0.3153], ["As", 0.385, 0.375, 0.3153], ["As", 0.1151, 0.625, 0.3153], ["As", 0.385, 0.875, 0.3153], ["As", 0.6151, 0.125, 0.3153], ["As", 0.885, 0.375, 0.3153], ["As", 0.6151, 0.625, 0.3153], ["As", 0.885, 0.875, 0.3153], ["Ga", 0.0, 0.0, 0.2703], ["In", 0.25, 0.25, 0.2703], ["Ga", 0.0, 0.5, 0.2703], ["In", 0.25, 0.75, 0.2703], ["Ga", 0.5, 0.0, 0.2703], ["In", 0.75, 0.25, 0.2703], ["Ga", 0.5, 0.5, 0.2703], ["In", 0.75, 0.75, 0.2703], ["As", 0.1151, 0.375, 0.2252], ["As", 0.385, 0.125, 0.2252], ["As", 0.1151, 0.875, 0.2252], ["As", 0.385, 0.625, 0.2252], ["As", 0.6151, 0.375, 0.2252], ["As", 0.885, 0.125, 0.2252], ["As", 0.6151, 0.875, 0.2252], ["As", 0.885, 0.625, 0.2252], ["Ga", 0.0, 0.25, 0.1802], ["In", 0.25, 0.0, 0.1802], ["Ga", 0.0, 0.75, 0.1802], ["In", 0.25, 0.5, 0.1802], ["Ga", 0.5, 0.25, 0.1802], ["In", 0.75, 0.0, 0.1802], ["Ga", 0.5, 0.75, 0.1802], ["In", 0.75, 0.5, 0.1802], ["As", 0.1151, 0.125, 0.1351], ["As", 0.385, 0.375, 0.1351], ["As", 0.1151, 0.625, 0.1351], ["As", 0.385, 0.875, 0.1351], ["As", 0.6151, 0.125, 0.1351], ["As", 0.885, 0.375, 0.1351], ["As", 0.6151, 0.625, 0.1351], ["As", 0.885, 0.875, 0.1351], ["Ga", 0.9987, 0.0014, 0.0883], ["In", 0.2509, 0.2434, 0.0892], ["Ga", 0.9994, 0.5019, 0.0915], ["In", 0.2475, 0.751, 0.0873], ["Ga", 0.4969, 0.0017, 0.0915], ["In", 0.7447, 0.2543, 0.0879], ["Ga", 0.4961, 0.5048, 0.0927], ["In", 0.7516, 0.7515, 0.09], ["As", 0.1114, 0.3746, 0.0479], ["As", 0.385, 0.1154, 0.0408], ["As", 0.1143, 0.8806, 0.0402], ["As", 0.3921, 0.6244, 0.0434], ["As", 0.6059, 0.3892, 0.0475], ["As", 0.8731, 0.1173, 0.0429], ["As", 0.6187, 0.8874, 0.0485], ["As", 0.8884, 0.6268, 0.0459], ["Ga", 0.9674, 0.2726, 0.0069], ["In", 0.2773, 0.9651, 0.9915], ["Ga", 0.9897, 0.7561, 0.9984], ["In", 0.2862, 0.4557, 0.0082], ["Ga", 0.4997, 0.256, 0.0023], ["In", 0.7141, 0.0238, 0.9936], ["Ga", 0.5241, 0.7544, 0.0037], ["In", 0.7403, 0.5221, 0.0011], ["O", 0.7192, 0.789, 0.8896], ["O", 0.773, 0.7534, 0.5962], ["Ga", 0.0642, 0.1308, 0.829], ["O", 0.4535, 0.05, 0.5997], ["Ga", 0.5577, 0.489, 0.6882], ["Ga", 0.4044, 0.7994, 0.6206], ["O", 0.8323, 0.8281, 0.6763], ["Ga", 0.9872, 0.4395, 0.5287], ["O", 0.1753, 0.1004, 0.8727], ["Ti", 0.0525, 0.4667, 0.7005], ["O", 0.0505, 0.0036, 0.5112], ["O", 0.4741, 0.8579, 0.8791], ["Ti", 0.2883, 0.4821, 0.5181], ["O", 0.5364, 0.631, 0.712], ["Ti", 0.647, 0.9173, 0.8897], ["Ga", 0.0281, 0.8666, 0.7876], ["O", 0.516, 0.0458, 0.6944], ["Ti", 0.0238, 0.2811, 0.9102], ["O", 0.9307, 0.3898, 0.6771], ["O", 0.3958, 0.6097, 0.8247], ["O", 0.5687, 0.393, 0.8194], ["Ti", 0.2988, 0.3605, 0.6759], ["O", 0.7629, 0.3714, 0.6098], ["Ga", 0.307, 0.1547, 0.8449], ["O", 0.9248, 0.4245, 0.4755], ["O", 0.3353, 0.6272, 0.51], ["O", 0.5289, 0.3055, 0.4915], ["Ti", 0.8013, 0.8894, 0.7254], ["O", 0.6312, 0.832, 0.7097], ["Ga", 0.4977, 0.2932, 0.8667], ["O", 0.9155, 0.7985, 0.5034], ["O", 0.3811, 0.2068, 0.8936], ["Ga", 0.7326, 0.2998, 0.9585], ["O", 0.3777, 0.3259, 0.9743], ["Ga", 0.0051, 0.589, 0.7872], ["O", 0.1844, 0.0504, 0.739], ["O", 0.0571, 0.9648, 0.6534], ["Ga", 0.9697, 0.9029, 0.5415], ["O", 0.3898, 0.8168, 0.6794], ["O", 0.427, 0.8247, 0.5593], ["O", 0.4406, 0.2136, 0.8182], ["O", 0.9559, 0.312, 0.5555], ["Ti", 0.1301, 0.67, 0.8493], ["O", 0.1358, 0.7316, 0.6717], ["O", 0.1682, 0.7828, 0.5133], ["O", 0.8211, 0.2423, 0.9191], ["O", 0.4135, 0.4177, 0.8876], ["Ti", 0.3965, 0.5737, 0.8773], ["O", 0.319, 0.983, 0.8257], ["Ga", 0.0382, 0.6916, 0.5082], ["O", 0.0192, 0.7979, 0.5845], ["Ga", 0.1558, 0.7131, 0.7247], ["O", 0.5417, 0.6305, 0.5603], ["O", 0.7757, 0.7811, 0.7643], ["O", 0.2249, 0.4716, 0.9491], ["O", 0.7522, 0.4984, 0.868], ["O", 0.6471, 0.7493, 0.5093], ["O", 0.5363, 0.6122, 0.8945], ["O", 0.3692, 0.4492, 0.5665], ["Ga", 0.0033, 0.0652, 0.6138], ["O", 0.0682, 0.9697, 0.826], ["O", 0.1698, 0.8298, 0.7625], ["Ga", 0.4825, 0.9762, 0.5519], ["O", 0.036, 0.1653, 0.7011], ["O", 0.0976, 0.619, 0.4638], ["O", 0.9568, 0.5945, 0.5429], ["Ti", 0.4972, 0.6855, 0.5065], ["Ga", 0.2704, 0.8487, 0.5476], ["O", 0.5778, 0.3823, 0.7309], ["O", 0.1691, 0.4454, 0.6673], ["O", 0.3648, 0.415, 0.773], ["O", 0.2998, 0.9966, 0.5318], ["O", 0.8376, 0.3574, 0.9957], ["O", 0.5671, 0.7871, 0.6223], ["Ga", 0.1951, 0.948, 0.8658], ["Ga", 0.4884, 0.9007, 0.7116], ["O", 0.4178, 0.9188, 0.7619], ["O", 0.8721, 0.8299, 0.9733], ["O", 0.6954, 0.5593, 0.7713], ["Ga", 0.058, 0.011, 0.708], ["O", 0.0806, 0.3723, 0.7409], ["O", 0.7374, 0.2233, 0.5009], ["O", 0.9628, 0.9226, 0.7403], ["O", 0.0365, 0.6491, 0.896], ["Ga", 0.7083, 0.4688, 0.817], ["Ga", 0.462, 0.5459, 0.5977], ["O", 0.7252, 0.4951, 0.6876], ["O", 0.6395, 0.9269, 0.5566], ["O", 0.0012, 0.7329, 0.8128], ["O", 0.6328, 0.2129, 0.8664], ["Ga", 0.6444, 0.1423, 0.7136], ["O", 0.3265, 0.675, 0.9245], ["Ti", 0.488, 0.331, 0.7767], ["Ga", 0.9096, 0.6794, 0.5908], ["Ga", 0.3064, 0.3324, 0.921], ["Ti", 0.6389, 0.7073, 0.7556], ["O", 0.2001, 0.1999, 0.8023], ["O", 0.557, 0.4593, 0.6307], ["O", 0.9506, 0.5216, 0.8323], ["O", 0.157, 0.1493, 0.4755], ["O", 0.6423, 0.6824, 0.9761], ["O", 0.0379, 0.224, 0.9605], ["O", 0.7689, 0.0203, 0.8862], ["Ga", 0.1153, 0.8276, 0.6308], ["O", 0.6888, 0.988, 0.6374], ["O", 0.345, 0.2843, 0.6324], ["O", 0.7514, 0.0342, 0.7257], ["Ga", 0.3101, 0.5574, 0.7822], ["O", 0.426, 0.8257, 0.4769], ["Ga", 0.6655, 0.5504, 0.9124], ["Ti", 0.1752, 0.6067, 0.9311], ["O", 0.5422, 0.5681, 0.4779], ["O", 0.1659, 0.3123, 0.8969], ["Ga", 0.6956, 0.8296, 0.6505], ["Ti", 0.1914, 0.1085, 0.5331], ["O", 0.1633, 0.589, 0.7989], ["O", 0.2118, 0.7942, 0.8622], ["O", 0.6138, 0.2106, 0.6593], ["O", 0.9277, 0.5793, 0.6315], ["Ga", 0.9088, 0.2347, 0.6824], ["O", 0.7737, 0.1433, 0.813], ["Ga", 0.6158, 0.3161, 0.6175], ["Ti", 0.1478, 0.2216, 0.7487], ["O", 0.2704, 0.2607, 0.7182], ["Ga", 0.4742, 0.8881, 0.8177], ["O", 0.3804, 0.6422, 0.6307], ["Ga", 0.7578, 0.7623, 0.9453], ["Ti", 0.794, 0.1611, 0.8728], ["Ga", 0.8506, 0.224, 0.7751], ["O", 0.1075, 0.6789, 0.9728], ["O", 0.6293, 0.1895, 0.977], ["O", 0.0286, 0.6057, 0.7319], ["O", 0.9586, 0.1936, 0.8646], ["O", 0.6492, 0.9262, 0.9462], ["Ga", 0.3747, 0.2888, 0.5783], ["O", 0.9964, 0.1785, 0.7792], ["O", 0.2603, 0.9311, 0.9255], ["O", 0.2517, 0.8438, 0.6039], ["Ga", 0.6116, 0.1295, 0.8144], ["O", 0.2836, 0.2334, 0.5388], ["O", 0.9029, 0.1767, 0.6302], ["O", 0.5806, 0.187, 0.7628], ["Ga", 0.8415, 0.255, 0.5832], ["O", 0.4205, 0.8439, 0.9729], ["O", 0.1223, 0.0969, 0.582], ["O", 0.7154, 0.1646, 0.5749], ["O", 0.6546, 0.4348, 0.9504], ["O", 0.9656, 0.429, 0.913], ["Ga", 0.7339, 0.4171, 0.7362], ["O", 0.8079, 0.6106, 0.9306], ["O", 0.8058, 0.376, 0.7843], ["O", 0.524, 0.0596, 0.5043], ["Ga", 0.6371, 0.7664, 0.5687], ["Ga", 0.7407, 0.0129, 0.5852], ["O", 0.3962, 0.4744, 0.6867], ["O", 0.143, 0.4575, 0.5244], ["Ga", 0.5511, 0.0713, 0.6404], ["Ti", 0.9109, 0.5449, 0.8865], ["O", 0.3413, 0.4111, 0.4704], ["O", 0.7906, 0.2516, 0.7202], ["O", 0.895, 0.9957, 0.5782], ["Ga", 0.2689, 0.954, 0.7705], ["O", 0.5886, 0.9858, 0.8333], ["Ti", 0.3718, 0.8235, 0.9198], ["O", 0.222, 0.565, 0.8749], ["O", 0.2911, 0.6371, 0.7328], ["Ga", 0.3913, 0.6514, 0.6891], ["Ga", 0.8259, 0.4761, 0.6454], ["O", 0.5313, 0.2735, 0.5724], ["Ti", 0.5994, 0.2056, 0.5211], ["O", 0.5504, 0.7643, 0.7931]]}, "structure_after_r2scan": {"lattice_angstrom": [[11.782, 0.0, 0.0], [0.0, 11.782, 0.0], [0.0, 0.0, 32.691]], "sites_fractional": [["Ga", 0.0542, 0.0278, 0.4545], ["In", 0.2613, 0.2543, 0.4463], ["Ga", 0.0042, 0.5034, 0.4364], ["In", 0.2554, 0.7261, 0.4534], ["Ga", 0.4865, 0.9572, 0.4571], ["In", 0.8073, 0.282, 0.452], ["Ga", 0.5092, 0.4199, 0.4615], ["In", 0.7635, 0.7577, 0.4628], ["As", 0.1249, 0.3727, 0.3998], ["As", 0.3966, 0.1136, 0.4094], ["As", 0.126, 0.872, 0.4101], ["As", 0.3934, 0.6152, 0.4048], ["As", 0.6306, 0.3563, 0.4066], ["As", 0.9099, 0.1272, 0.4091], ["As", 0.6283, 0.872, 0.4104], ["As", 0.8727, 0.635, 0.405], ["Ga", 0.0045, 0.25, 0.3587], ["In", 0.2519, 0.0001, 0.3619], ["Ga", 0.0019, 0.7563, 0.3619], ["In", 0.2572, 0.5093, 0.3587], ["Ga", 0.5025, 0.2428, 0.3613], ["In", 0.7562, 0.0059, 0.3642], ["Ga", 0.4971, 0.7474, 0.3625], ["In", 0.7435, 0.5005, 0.3609], ["As", 0.1151, 0.125, 0.3153], ["As", 0.385, 0.375, 0.3153], ["As", 0.1151, 0.625, 0.3153], ["As", 0.385, 0.875, 0.3153], ["As", 0.6151, 0.125, 0.3153], ["As", 0.885, 0.375, 0.3153], ["As", 0.6151, 0.625, 0.3153], ["As", 0.885, 0.875, 0.3153], ["Ga", 0.0, 0.0, 0.2703], ["In", 0.25, 0.25, 0.2703], ["Ga", 0.0, 0.5, 0.2703], ["In", 0.25, 0.75, 0.2703], ["Ga", 0.5, 0.0, 0.2703], ["In", 0.75, 0.25, 0.2703], ["Ga", 0.5, 0.5, 0.2703], ["In", 0.75, 0.75, 0.2703], ["As", 0.1151, 0.375, 0.2252], ["As", 0.385, 0.125, 0.2252], ["As", 0.1151, 0.875, 0.2252], ["As", 0.385, 0.625, 0.2252], ["As", 0.6151, 0.375, 0.2252], ["As", 0.885, 0.125, 0.2252], ["As", 0.6151, 0.875, 0.2252], ["As", 0.885, 0.625, 0.2252], ["Ga", 0.0, 0.25, 0.1802], ["In", 0.25, 0.0, 0.1802], ["Ga", 0.0, 0.75, 0.1802], ["In", 0.25, 0.5, 0.1802], ["Ga", 0.5, 0.25, 0.1802], ["In", 0.75, 0.0, 0.1802], ["Ga", 0.5, 0.75, 0.1802], ["In", 0.75, 0.5, 0.1802], ["As", 0.1151, 0.125, 0.1351], ["As", 0.385, 0.375, 0.1351], ["As", 0.1151, 0.625, 0.1351], ["As", 0.385, 0.875, 0.1351], ["As", 0.6151, 0.125, 0.1351], ["As", 0.885, 0.375, 0.1351], ["As", 0.6151, 0.625, 0.1351], ["As", 0.885, 0.875, 0.1351], ["Ga", 0.9984, 0.0017, 0.0875], ["In", 0.2488, 0.2439, 0.0892], ["Ga", 0.0007, 0.4999, 0.0911], ["In", 0.248, 0.751, 0.0873], ["Ga", 0.499, 0.9994, 0.0907], ["In", 0.7493, 0.2495, 0.0883], ["Ga", 0.4955, 0.5066, 0.0928], ["In", 0.7531, 0.7507, 0.0891], ["As", 0.1093, 0.3719, 0.0461], ["As", 0.3818, 0.1125, 0.0416], ["As", 0.1168, 0.8804, 0.0394], ["As", 0.3927, 0.6253, 0.0425], ["As", 0.6073, 0.387, 0.0498], ["As", 0.8729, 0.1149, 0.0402], ["As", 0.6201, 0.8857, 0.0457], ["As", 0.8892, 0.6226, 0.0452], ["Ga", 0.9688, 0.2689, 0.0028], ["In", 0.2815, 0.9617, 0.9905], ["Ga", 0.9954, 0.7509, 0.9987], ["In", 0.2839, 0.4575, 0.0084], ["Ga", 0.4945, 0.2581, 0.0062], ["In", 0.7033, 0.0309, 0.9909], ["Ga", 0.525, 0.7506, 0.0012], ["In", 0.7381, 0.5135, 0.0015], ["O", 0.7098, 0.7839, 0.896], ["O", 0.7715, 0.751, 0.5939], ["Ga", 0.0447, 0.1229, 0.8264], ["O", 0.439, 0.984, 0.6081], ["Ga", 0.5453, 0.4739, 0.6869], ["Ga", 0.4064, 0.8075, 0.6212], ["O", 0.8299, 0.8255, 0.6749], ["Ga", 0.9869, 0.4332, 0.5271], ["O", 0.1467, 0.1079, 0.8759], ["Ti", 0.0411, 0.4611, 0.7009], ["O", 0.0464, 0.9944, 0.5107], ["O", 0.4597, 0.8375, 0.8739], ["Ti", 0.2888, 0.4718, 0.5174], ["O", 0.5302, 0.6172, 0.7106], ["Ti", 0.6494, 0.9187, 0.8891], ["Ga", 0.021, 0.8606, 0.7885], ["O", 0.509, 0.0284, 0.697], ["Ti", 0.0487, 0.2571, 0.9049], ["O", 0.9199, 0.3822, 0.6768], ["O", 0.3933, 0.6118, 0.8231], ["O", 0.5624, 0.3822, 0.8178], ["Ti", 0.2836, 0.354, 0.6754], ["O", 0.7511, 0.3573, 0.6105], ["Ga", 0.2855, 0.1606, 0.8465], ["O", 0.9187, 0.4172, 0.475], ["O", 0.3333, 0.617, 0.5098], ["O", 0.5485, 0.3134, 0.5016], ["Ti", 0.7974, 0.8774, 0.7249], ["O", 0.6287, 0.8185, 0.7096], ["Ga", 0.4912, 0.2814, 0.8638], ["O", 0.9105, 0.7904, 0.5034], ["O", 0.3755, 0.1999, 0.8937], ["Ga", 0.7266, 0.2933, 0.9589], ["O", 0.3783, 0.3278, 0.9754], ["Ga", 0.0006, 0.5837, 0.787], ["O", 0.1793, 0.0443, 0.7406], ["O", 0.0529, 0.9584, 0.6536], ["Ga", 0.9649, 0.895, 0.5412], ["O", 0.3874, 0.8091, 0.6808], ["O", 0.4221, 0.8075, 0.5566], ["O", 0.416, 0.2164, 0.8168], ["O", 0.948, 0.3071, 0.5537], ["Ti", 0.1275, 0.6668, 0.8497], ["O", 0.1274, 0.7266, 0.6723], ["O", 0.1643, 0.7741, 0.5124], ["O", 0.7933, 0.1986, 0.9238], ["O", 0.417, 0.4128, 0.8864], ["Ti", 0.3998, 0.5701, 0.8755], ["O", 0.2905, 0.9975, 0.8284], ["Ga", 0.034, 0.6852, 0.5065], ["O", 0.0149, 0.7918, 0.5849], ["Ga", 0.1513, 0.7098, 0.7251], ["O", 0.5421, 0.6196, 0.5591], ["O", 0.7823, 0.7575, 0.76], ["O", 0.2242, 0.4661, 0.9486], ["O", 0.7477, 0.4701, 0.867], ["O", 0.642, 0.7457, 0.5088], ["O", 0.5416, 0.6042, 0.8911], ["O", 0.3683, 0.4386, 0.5663], ["Ga", 0.997, 0.0549, 0.6132], ["O", 0.0525, 0.9639, 0.828], ["O", 0.1642, 0.8251, 0.7642], ["Ga", 0.4676, 0.9633, 0.5515], ["O", 0.033, 0.1591, 0.6994], ["O", 0.0934, 0.612, 0.4625], ["O", 0.9586, 0.5872, 0.5428], ["Ti", 0.4917, 0.6808, 0.5059], ["Ga", 0.2649, 0.8337, 0.548], ["O", 0.5662, 0.3653, 0.7287], ["O", 0.1556, 0.4412, 0.667], ["O", 0.3592, 0.4145, 0.7716], ["O", 0.2971, 0.9846, 0.534], ["O", 0.8408, 0.3558, 0.9908], ["O", 0.5676, 0.7737, 0.622], ["Ga", 0.1792, 0.9523, 0.8689], ["Ga", 0.4846, 0.884, 0.7155], ["O", 0.4108, 0.8994, 0.767], ["O", 0.879, 0.8161, 0.9702], ["O", 0.6939, 0.5401, 0.7689], ["Ga", 0.0549, 0.0044, 0.7084], ["O", 0.0678, 0.3657, 0.7411], ["O", 0.7258, 0.1737, 0.4916], ["O", 0.9577, 0.9159, 0.7405], ["O", 0.0337, 0.6237, 0.894], ["Ga", 0.7064, 0.4503, 0.815], ["Ga", 0.4582, 0.5417, 0.5969], ["O", 0.7132, 0.4823, 0.6864], ["O", 0.6283, 0.9228, 0.5565], ["O", 0.9973, 0.7256, 0.8138], ["O", 0.6234, 0.1945, 0.8628], ["Ga", 0.6336, 0.1283, 0.7139], ["O", 0.3302, 0.6682, 0.9233], ["Ti", 0.4754, 0.3211, 0.7763], ["Ga", 0.9061, 0.672, 0.5896], ["Ga", 0.3142, 0.3317, 0.9218], ["Ti", 0.6427, 0.6872, 0.7514], ["O", 0.1784, 0.2027, 0.8034], ["O", 0.5451, 0.4427, 0.6294], ["O", 0.9355, 0.5071, 0.8277], ["O", 0.1563, 0.1374, 0.4752], ["O", 0.6474, 0.6751, 0.9764], ["O", 0.0458, 0.2188, 0.9572], ["O", 0.7812, 0.0002, 0.88], ["Ga", 0.1116, 0.8213, 0.6309], ["O", 0.6841, 0.9825, 0.6362], ["O", 0.3216, 0.2751, 0.6316], ["O", 0.7391, 0.02, 0.7294], ["Ga", 0.3059, 0.5557, 0.7816], ["O", 0.4224, 0.8188, 0.4753], ["Ga", 0.6641, 0.5328, 0.91], ["Ti", 0.176, 0.5996, 0.9297], ["O", 0.5405, 0.565, 0.477], ["O", 0.1814, 0.3165, 0.8919], ["Ga", 0.6962, 0.823, 0.6475], ["Ti", 0.1867, 0.0965, 0.5327], ["O", 0.1587, 0.5841, 0.7993], ["O", 0.1994, 0.7948, 0.8658], ["O", 0.5978, 0.1927, 0.6593], ["O", 0.9135, 0.5716, 0.6306], ["Ga", 0.9041, 0.2267, 0.6811], ["O", 0.7701, 0.1241, 0.8114], ["Ga", 0.6034, 0.2985, 0.6172], ["Ti", 0.1377, 0.2161, 0.7484], ["O", 0.2619, 0.2556, 0.719], ["Ga", 0.4849, 0.8571, 0.8171], ["O", 0.3801, 0.6418, 0.6294], ["Ga", 0.7708, 0.7366, 0.9446], ["Ti", 0.7895, 0.1477, 0.8725], ["Ga", 0.8375, 0.2035, 0.7716], ["O", 0.1107, 0.6754, 0.9707], ["O", 0.622, 0.1931, 0.9821], ["O", 0.0246, 0.6005, 0.732], ["O", 0.9448, 0.1925, 0.8625], ["O", 0.6237, 0.9664, 0.9395], ["Ga", 0.3646, 0.2799, 0.5783], ["O", 0.9842, 0.1624, 0.7754], ["O", 0.2551, 0.9328, 0.9243], ["O", 0.2473, 0.8325, 0.6041], ["Ga", 0.6126, 0.1106, 0.8124], ["O", 0.277, 0.2231, 0.5378], ["O", 0.8985, 0.1688, 0.629], ["O", 0.57, 0.1738, 0.7635], ["Ga", 0.8385, 0.2498, 0.5833], ["O", 0.4194, 0.8392, 0.9696], ["O", 0.1158, 0.0862, 0.5814], ["O", 0.7141, 0.1605, 0.5707], ["O", 0.6476, 0.4261, 0.9503], ["O", 0.9626, 0.3946, 0.9057], ["Ga", 0.7222, 0.3997, 0.7341], ["O", 0.8101, 0.5881, 0.9275], ["O", 0.7945, 0.3539, 0.7816], ["O", 0.5095, 0.0525, 0.5053], ["Ga", 0.6322, 0.7587, 0.5676], ["Ga", 0.7334, 0.0075, 0.5834], ["O", 0.3836, 0.4665, 0.6846], ["O", 0.1425, 0.4442, 0.5217], ["Ga", 0.5389, 0.0511, 0.642], ["Ti", 0.9093, 0.517, 0.8833], ["O", 0.3504, 0.3966, 0.4722], ["O", 0.7801, 0.2348, 0.7169], ["O", 0.8877, 0.9877, 0.5775], ["Ga", 0.2627, 0.9505, 0.7745], ["O", 0.5862, 0.9685, 0.8322], ["Ti", 0.3629, 0.8192, 0.9168], ["O", 0.2259, 0.5647, 0.8735], ["O", 0.2867, 0.6337, 0.7321], ["Ga", 0.3853, 0.6443, 0.6872], ["Ga", 0.8141, 0.4664, 0.6445], ["O", 0.5138, 0.2292, 0.5779], ["Ti", 0.6013, 0.1854, 0.521], ["O", 0.5616, 0.7433, 0.7907]]}, "definitions": "The barrier for holes is the channel's valence edge less the insulator's, and that for electrons is the insulator's conduction edge less the channel's. By our own rule, the glass's valence edge passes over one filled level for every 20 anions, which in oxides usually puts it 0.2 to 0.7 eV under the highest, and with nitrogen can put it further. Its conduction edge passes over up to as many empty levels that are spread over fewer than ten atoms.", "run_times": ["r²SCAN and HSE06 on the channel's crystal in our DFT code (8 atoms): 279 s on 16 vCPUs (AMD EPYC).", "melt, quench and vibrations of the glass with PET-MAD, 6 runs (114 atoms): 1,312 to 3,942 s each on 4 vCPUs (AMD EPYC, Intel Xeon).", "r²SCAN relaxation of the glass in our DFT code, 6 runs (114 atoms): 257 to 960 s each on 16 vCPUs (AMD EPYC, Intel Xeon).", "levels of the glass in our DFT code, once with HSE06 and twice with dielectric-dependent PBE0, 6 runs (114 atoms): 387 to 901 s each on 16 vCPUs (AMD EPYC, Intel Xeon).", "melt and quench of the insulator on the channel with PET-MAD, 10 runs (259 atoms): 632 to 3,123 s each on 16 vCPUs (AMD EPYC, Intel Xeon).", "r²SCAN relaxation of the stack in our DFT code, 10 runs (259 atoms): 286 to 473 s each on 16 vCPUs (AMD EPYC, Intel Xeon)."]}